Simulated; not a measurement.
{"material": "amorphous SiO₂/largely crystalline HfO₂ with an oxide layer of 50% Bi and 50% Zr", "family": "dipole layers between amorphous silica and largely crystalline hafnia", "design": {"dopant": "Bi", "codopant": "Zr", "share": 50}, "added_cations_1e14_per_cm2": {"Bi": 3.63, "Zr": 3.63}, "method": "Learned potentials made this structure. NEP89 quenched the two films, and PET-MAD relaxed them, and then, with every mass set to 25 u, melted the middle of the stack at 5000 K, held it at 3200 K for 4.5 ps, cooled it to 1400 K in 9 ps and then to 100 K, and relaxed it. r²SCAN at 500 eV (PAW, Γ point, dipole correction) then relaxed it for up to 12 steps, towards 0.12 eV/Å. Atoms tagged 0 stayed where the potentials put them, and those tagged 2 moved as one body. The undoped stacks' and crystalline oxides' values were calculated beforehand in the DFT code, with the same PAW files. A threshold shift is the vacuum step of a blank, which is the same stack with a layer of HfO₂, less this stack's.", "check_against_measurements": "This method missed its check: for six elements, differences between mean shifts were 0.32 V off, where 0.25 was allowed and predicting no change gives 0.44. That supports a large change's direction, and not its size. The other quantities are unchecked. No measured shift was compared for Bi. No measured shift was compared for Zr.", "limits": "There is no silicon channel, gate metal or fixed charge, and the layer was put at the interface by hand. The potentials have no explicit long-range electrostatics. PET-MAD's energies favour large dipoles more than r²SCAN's do, so it probably exaggerates differences between layers. The slab's free faces can set its gap. The melt's height is fixed by an assumed volume for each oxide, which the added thickness mostly repeats.", "note": "This is one small glass. Its step scatters from glass to glass by 0.6 to 1.2 V, depending on the layer, so only the mean of many is a prediction. A state's shares are as the DFT code divides it among the atoms, and another division would give other shares.", "zero_of_the_shifts": "The blank only adds HfO₂ to HfO₂, which should shift nothing, yet its vacuum step lies 0.26 ± 0.05 V from that of the stack with no layer, for an unknown cause. So the zero of these shifts is unsure by about that much, and those from the blank were mostly more negative than the measured ones.", "threshold_shift_of_all_cells_V": {"mean": -0.333, "standard_error": 0.068, "cells": 127, "mean_from_the_stack_with_no_layer": -0.069}, "r2SCAN": {"vacuum_step_hafnia_less_silica_eV": -2.103, "slab_gap_eV": 3.563, "highest_filled_state_shares": {"O": 0.92, "Si": 0.03, "Hf": 0.01, "Bi": 0.03, "Zr": 0.01}, "lowest_empty_state_shares": {"O": 0.42, "Si": 0.01, "Hf": 0.09, "Bi": 0.47, "Zr": 0.02}, "threshold_shift_V": 0.554, "largest_force_left_eV_per_angstrom": 0.073, "dopants": {"Bi": {"effective_coordination_number": 3.1, "oxygen_bond_angstrom": 2.125, "share_of_its_oxygens_on_Si": 0.31, "share_of_its_oxygens_on_Hf": 0.62}, "Zr": {"effective_coordination_number": 4.81, "oxygen_bond_angstrom": 2.037, "share_of_its_oxygens_on_Si": 0.53, "share_of_its_oxygens_on_Hf": 0.47}}, "Si_O_Si_bridges": 41, "oxygens_on_one_Si": 14, "O_O_bonds": 0}, "structure_from_the_learned_potentials": {"cell_angstrom": [10.5, 10.5, 29.0], "elements": "O O Si O O O O O O O Si O O O Si Si O O Si Si O O Si Si O O Si O Si Si O Si Si Si Si Si O Si Si O Si O Si O O O O O Si O O O O O O Si O O O O O O O Si O O Si O O O O O Hf O O Hf O O O O O Hf Hf Hf O Hf O O O O Hf O O O Hf O O Hf Hf O O O O O O O Hf O O O Hf Hf Hf O O O O O O O O Hf O O O Hf Hf Hf O Hf O Hf O O Hf O O O O Hf Hf Hf O O O O O Bi Zr O O O Zr O Bi O O Zr O O O Bi O Zr Bi O", "tags": "0101110100101101000010010111110001110000000001010000111101111101111110002112122122111122222122111122112112122111211221212211211212222112112212211111111111111111111111", "positions_angstrom": [[8.918, 8.432, 8.197], [7.492, 9.979, 15.355], [9.775, 1.052, 6.964], [8.231, 10.286, 9.948], [9.018, 7.681, 10.667], [5.872, 0.36, 10.855], [4.837, 8.443, 7.795], [7.581, 8.526, 13.16], [6.283, 1.078, 8.411], [0.777, 1.049, 6.376], [4.02, 8.964, 13.358], [5.702, 6.305, 5.367], [1.256, 10.022, 9.832], [4.826, 6.579, 9.784], [7.134, 6.383, 6.239], [10.085, 0.808, 12.428], [3.78, 4.45, 5.112], [2.109, 9.531, 5.251], [1.842, 8.138, 6.093], [5.511, 2.351, 7.765], [0.057, 9.787, 12.321], [2.535, 3.349, 7.066], [4.111, 5.93, 5.763], [7.893, 3.9, 10.214], [6.579, 3.515, 7.543], [2.253, 2.579, 14.975], [0.617, 0.979, 9.672], [3.981, 5.067, 11.661], [8.331, 9.745, 13.924], [8.204, 8.675, 9.66], [4.159, 5.885, 7.387], [8.142, 3.76, 7.265], [2.794, 3.078, 8.635], [1.206, 3.053, 13.79], [2.416, 4.655, 11.275], [7.1, 6.947, 13.368], [8.94, 2.442, 6.664], [2.239, 0.499, 5.949], [9.228, 8.556, 6.607], [8.087, 7.658, 5.837], [5.133, 6.892, 8.23], [8.111, 5.044, 6.24], [3.501, 2.99, 5.801], [4.367, 2.756, 8.834], [4.866, 2.257, 6.291], [10.406, 1.556, 11.024], [2.849, 6.98, 5.444], [6.382, 4.539, 10.318], [3.508, 9.333, 8.125], [3.264, 0.193, 7.231], [6.653, 6.576, 7.781], [2.259, 8.384, 7.662], [6.553, 8.499, 9.873], [1.218, 5.734, 11.303], [2.063, 3.524, 12.452], [5.323, 9.353, 10.594], [0.204, 7.961, 6.149], [2.486, 4.248, 9.705], [7.631, 2.307, 10.401], [6.287, 6.362, 12.095], [4.948, 8.72, 12.022], [0.273, 1.765, 13.532], [8.663, 4.085, 8.776], [7.053, 0.912, 9.881], [3.904, 9.524, 9.725], [8.874, 4.552, 11.297], [5.371, 5.619, 10.984], [1.813, 1.914, 9.136], [0.256, 4.241, 14.35], [9.102, 10.183, 6.354], [2.8, 1.732, 5.019], [9.939, 0.973, 8.583], [10.307, 8.129, 23.555], [2.846, 9.957, 12.854], [1.848, 6.032, 15.965], [6.806, 2.881, 23.557], [8.315, 8.216, 19.299], [1.559, 4.174, 23.929], [3.306, 1.406, 22.167], [4.99, 0.182, 20.266], [10.305, 9.38, 21.971], [3.306, 2.88, 23.555], [4.894, 1.406, 18.366], [10.171, 9.204, 19.885], [10.467, 5.088, 18.216], [8.781, 6.479, 18.165], [8.557, 1.735, 23.981], [3.306, 6.657, 22.169], [6.808, 6.656, 22.169], [8.555, 9.424, 23.929], [8.557, 5.544, 22.456], [8.566, 0.066, 20.326], [10.307, 6.658, 22.165], [1.555, 1.733, 23.979], [10.372, 6.066, 15.054], [9.75, 9.345, 14.671], [0.188, 2.23, 19.092], [10.255, 4.027, 19.902], [3.307, 8.13, 23.556], [5.056, 1.734, 23.981], [4.857, 1.922, 16.488], [7.854, 7.78, 16.71], [10.306, 1.407, 22.169], [5.247, 2.946, 19.64], [6.836, 0.54, 18.423], [5.057, 6.984, 23.981], [4.899, 6.834, 18.668], [6.806, 9.379, 21.972], [10.306, 4.131, 21.975], [9.28, 1.888, 16.734], [6.694, 9.397, 19.756], [8.638, 1.536, 18.661], [6.808, 8.129, 23.556], [2.942, 2.539, 18.689], [8.483, 6.124, 13.59], [5.052, 4.175, 23.93], [8.553, 4.176, 23.931], [0.252, 7.438, 19.268], [6.807, 1.407, 22.169], [3.367, 5.344, 18.29], [8.559, 6.983, 23.981], [5.056, 0.294, 22.456], [5.744, 8.722, 18.003], [1.596, 4.967, 20.297], [3.306, 4.13, 21.971], [3.452, 4.087, 19.833], [6.877, 4.216, 19.726], [1.555, 0.294, 22.454], [5.058, 5.37, 20.311], [5.056, 5.544, 22.457], [5.056, 9.424, 23.929], [8.555, 0.295, 22.456], [6.806, 4.129, 21.973], [2.905, 7.778, 18.771], [3.368, 9.389, 19.841], [1.554, 9.424, 23.927], [3.328, 0.074, 18.188], [8.66, 5.417, 20.164], [3.306, 9.378, 21.972], [10.306, 2.88, 23.557], [1.549, 6.414, 18.023], [1.556, 5.544, 22.457], [1.555, 6.984, 23.981], [8.473, 2.893, 20.152], [7.387, 3.206, 17.961], [10.356, 7.43, 16.775], [10.042, 10.251, 18.107], [4.292, 2.294, 14.524], [6.001, 8.512, 15.981], [1.503, 10.158, 20.276], [3.419, 7.476, 13.691], [8.537, 0.577, 13.014], [9.225, 9.195, 16.515], [0.338, 6.991, 13.428], [1.648, 8.809, 11.496], [4.547, 7.064, 16.611], [4.512, 4.341, 14.769], [3.768, 6.111, 15.074], [8.811, 5.259, 16.318], [4.802, 9.518, 14.665], [5.086, 8.101, 20.246], [1.518, 1.412, 17.619], [6.075, 6.928, 14.626], [9.815, 6.229, 11.832], [8.014, 3.36, 15.937], [6.771, 5.862, 18.434]]}, "structure_after_r2SCAN": {"cell_angstrom": [10.5, 10.5, 29.0], "elements": "O O Si O O O O O O O Si O O O Si Si O O Si Si O O Si Si O O Si O Si Si O Si Si Si Si Si O Si Si O Si O Si O O O O O Si O O O O O O Si O O O O O O O Si O O Si O O O O O Hf O O Hf O O O O O Hf Hf Hf O Hf O O O O Hf O O O Hf O O Hf Hf O O O O O O O Hf O O O Hf Hf Hf O O O O O O O O Hf O O O Hf Hf Hf O Hf O Hf O O Hf O O O O Hf Hf Hf O O O O O Bi Zr O O O Zr O Bi O O Zr O O O Bi O Zr Bi O", "tags": "0101110100101101000010010111110001110000000001010000111101111101111110002112122122111122222122111122112112122111211221212211211212222112112212211111111111111111111111", "positions_angstrom": [[8.918, 8.432, 8.197], [7.408, 10.259, 15.177], [9.775, 1.052, 6.964], [8.228, 10.313, 9.937], [8.99, 7.714, 10.658], [5.868, 0.394, 10.854], [4.837, 8.443, 7.795], [7.509, 8.708, 13.033], [6.283, 1.078, 8.411], [0.777, 1.049, 6.376], [3.934, 9.181, 13.257], [5.702, 6.305, 5.367], [1.216, 10.035, 9.811], [4.805, 6.604, 9.776], [7.134, 6.383, 6.239], [10.044, 0.982, 12.354], [3.78, 4.45, 5.112], [2.109, 9.531, 5.251], [1.842, 8.138, 6.093], [5.511, 2.351, 7.765], [-0.012, 9.955, 12.265], [2.535, 3.349, 7.066], [4.111, 5.93, 5.763], [7.879, 3.919, 10.209], [6.579, 3.515, 7.543], [2.136, 2.828, 14.965], [0.628, 1.008, 9.649], [3.962, 5.105, 11.643], [8.248, 9.952, 13.762], [8.185, 8.708, 9.64], [4.159, 5.885, 7.387], [8.142, 3.76, 7.265], [2.794, 3.078, 8.635], [1.091, 3.249, 13.749], [2.396, 4.716, 11.239], [7.033, 7.133, 13.281], [8.94, 2.442, 6.664], [2.239, 0.499, 5.949], [9.228, 8.556, 6.607], [8.087, 7.658, 5.837], [5.133, 6.892, 8.23], [8.111, 5.044, 6.24], [3.501, 2.99, 5.801], [4.367, 2.756, 8.834], [4.866, 2.257, 6.291], [10.447, 1.697, 10.964], [2.849, 6.98, 5.444], [6.372, 4.567, 10.319], [3.508, 9.333, 8.125], [3.264, 0.193, 7.231], [6.653, 6.576, 7.781], [2.259, 8.384, 7.662], [6.536, 8.534, 9.861], [1.207, 5.803, 11.272], [2.027, 3.618, 12.44], [5.305, 9.399, 10.567], [0.204, 7.961, 6.149], [2.462, 4.257, 9.691], [7.611, 2.332, 10.403], [6.25, 6.449, 12.046], [4.896, 8.785, 11.992], [0.182, 1.944, 13.496], [8.663, 4.085, 8.776], [7.047, 0.934, 9.878], [3.891, 9.558, 9.71], [8.841, 4.56, 11.322], [5.355, 5.652, 10.967], [1.846, 1.896, 9.113], [0.156, 4.485, 14.226], [9.102, 10.183, 6.354], [2.8, 1.732, 5.019], [9.939, 0.973, 8.583], [10.184, 8.544, 23.361], [2.782, 10.16, 12.696], [1.731, 6.304, 15.884], [6.683, 3.296, 23.363], [8.213, 8.643, 19.087], [1.436, 4.59, 23.735], [3.183, 1.821, 21.974], [4.878, 0.598, 20.068], [10.182, 9.796, 21.777], [3.184, 3.295, 23.361], [4.812, 1.811, 18.178], [10.059, 9.625, 19.698], [10.338, 5.467, 18.056], [8.651, 6.85, 18.018], [8.434, 2.151, 23.788], [3.183, 7.072, 21.976], [6.685, 7.071, 21.975], [8.432, 9.84, 23.735], [8.434, 5.959, 22.262], [8.452, 0.479, 20.14], [10.184, 7.074, 21.972], [1.432, 2.149, 23.786], [10.29, 6.329, 14.979], [9.651, 9.549, 14.533], [0.077, 2.64, 18.882], [10.133, 4.411, 19.722], [3.184, 8.545, 23.362], [4.933, 2.149, 23.787], [4.854, 2.245, 16.281], [7.747, 8.111, 16.564], [10.183, 1.822, 21.975], [5.113, 3.343, 19.476], [6.737, 0.91, 18.235], [4.934, 7.399, 23.787], [4.771, 7.226, 18.52], [6.683, 9.795, 21.779], [10.183, 4.546, 21.781], [9.115, 2.3, 16.531], [6.585, 9.794, 19.562], [8.516, 1.945, 18.452], [6.685, 8.544, 23.362], [2.846, 2.956, 18.444], [8.412, 6.305, 13.526], [4.929, 4.59, 23.736], [8.43, 4.591, 23.737], [0.132, 7.841, 19.15], [6.684, 1.822, 21.975], [3.259, 5.738, 18.123], [8.436, 7.399, 23.788], [4.933, 0.709, 22.262], [5.635, 9.096, 17.83], [1.477, 5.39, 20.095], [3.183, 4.545, 21.777], [3.332, 4.474, 19.64], [6.741, 4.6, 19.54], [1.432, 0.71, 22.26], [4.921, 5.768, 20.139], [4.933, 5.96, 22.263], [4.933, 9.839, 23.736], [8.432, 0.71, 22.262], [6.683, 4.544, 21.779], [2.786, 8.184, 18.604], [3.252, 9.809, 19.643], [1.432, 9.84, 23.733], [3.232, 0.489, 17.991], [8.533, 5.812, 19.995], [3.184, 9.794, 21.778], [10.184, 3.295, 23.363], [1.415, 6.794, 17.926], [1.433, 5.96, 22.263], [1.432, 7.399, 23.787], [8.35, 3.297, 19.948], [7.192, 3.571, 17.781], [10.258, 7.764, 16.655], [9.93, 10.65, 17.914], [4.175, 2.59, 14.358], [5.91, 8.804, 15.818], [1.391, 10.587, 20.087], [3.275, 7.736, 13.666], [8.466, 0.78, 12.856], [9.112, 9.527, 16.372], [0.261, 7.192, 13.328], [1.546, 8.88, 11.511], [4.45, 7.404, 16.476], [4.423, 4.608, 14.677], [3.642, 6.364, 15.018], [8.673, 5.603, 16.195], [4.72, 9.818, 14.518], [4.968, 8.518, 20.082], [1.417, 1.806, 17.389], [5.991, 7.171, 14.525], [9.784, 6.261, 11.789], [7.809, 3.749, 15.746], [6.639, 6.246, 18.284]]}, "run_times": ["melt and quench of 2 cells with the learned potential PET-MAD, 64 runs (166 atoms): 2,964 to 5,564 s each on 4 vCPUs (AMD EPYC).", "r²SCAN relaxation, 128 runs (166 atoms): 110 to 725 s each on 16 vCPUs (AMD EPYC, Intel Xeon).", "HSE06 single point, 4 runs (166 atoms): 494 to 808 s each on 16 vCPUs (AMD EPYC, Intel Xeon)."]}